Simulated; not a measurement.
{"material": "amorphous SiO₂/largely crystalline HfO₂ with an oxide layer of 50% Ga and 50% Sc", "family": "dipole layers between amorphous silica and largely crystalline hafnia", "design": {"dopant": "Ga", "codopant": "Sc", "share": 50}, "added_cations_1e14_per_cm2": {"Ga": 3.63, "Sc": 3.63}, "method": "Learned potentials made this structure. NEP89 quenched the two films, and PET-MAD relaxed them, and then, with every mass set to 25 u, melted the middle of the stack at 5000 K, held it at 3200 K for 4.5 ps, cooled it to 1400 K in 9 ps and then to 100 K, and relaxed it. r²SCAN at 500 eV (PAW, Γ point, dipole correction) then relaxed it for up to 12 steps, towards 0.12 eV/Å. Atoms tagged 0 stayed where the potentials put them, and those tagged 2 moved as one body. The undoped stacks' and crystalline oxides' values were calculated beforehand in the DFT code, with the same PAW files. A threshold shift is the vacuum step of a blank, which is the same stack with a layer of HfO₂, less this stack's.", "check_against_measurements": "This method missed its check: for six elements, differences between mean shifts were 0.32 V off, where 0.25 was allowed and predicting no change gives 0.44. That supports a large change's direction, and not its size. The other quantities are unchecked. No measured shift was compared for Ga. Measured with Sc alone, in other stacks: −0.05 V for a whole film of its oxide, with fixed charge taken out (Adachi et al., ECS Transactions 11(4), 157, 2007).", "limits": "There is no silicon channel, gate metal or fixed charge, and the layer was put at the interface by hand. The potentials have no explicit long-range electrostatics. PET-MAD's energies favour large dipoles more than r²SCAN's do, so it probably exaggerates differences between layers. The slab's free faces can set its gap. The melt's height is fixed by an assumed volume for each oxide, which the added thickness mostly repeats.", "note": "This is one small glass. Its step scatters from glass to glass by 0.6 to 1.2 V, depending on the layer, so only the mean of many is a prediction. A state's shares are as the DFT code divides it among the atoms, and another division would give other shares.", "zero_of_the_shifts": "The blank only adds HfO₂ to HfO₂, which should shift nothing, yet its vacuum step lies 0.26 ± 0.05 V from that of the stack with no layer, for an unknown cause. So the zero of these shifts is unsure by about that much, and those from the blank were mostly more negative than the measured ones. This layer's mean shift is negative from the blank and positive from the stack with no layer, so the calculation doesn't show which way it moves a threshold.", "threshold_shift_of_all_cells_V": {"mean": -0.052, "standard_error": 0.061, "cells": 126, "mean_from_the_stack_with_no_layer": 0.207}, "r2SCAN": {"vacuum_step_hafnia_less_silica_eV": -1.103, "slab_gap_eV": 4.071, "highest_filled_state_shares": {"O": 0.94, "Si": 0.0, "Hf": 0.03, "Ga": 0.01, "Sc": 0.01}, "lowest_empty_state_shares": {"O": 0.46, "Si": 0.0, "Hf": 0.39, "Ga": 0.11, "Sc": 0.04}, "threshold_shift_V": -0.896, "largest_force_left_eV_per_angstrom": 0.086, "dopants": {"Ga": {"effective_coordination_number": 4.34, "oxygen_bond_angstrom": 1.903, "share_of_its_oxygens_on_Si": 0.07, "share_of_its_oxygens_on_Hf": 0.8}, "Sc": {"effective_coordination_number": 5.55, "oxygen_bond_angstrom": 2.117, "share_of_its_oxygens_on_Si": 0.21, "share_of_its_oxygens_on_Hf": 0.74}}, "Si_O_Si_bridges": 44, "oxygens_on_one_Si": 8, "O_O_bonds": 0}, "HSE06_on_that_structure": {"vacuum_step_hafnia_less_silica_eV": -1.137, "slab_gap_eV": 5.157}, "structure_from_the_learned_potentials": {"cell_angstrom": [10.5, 10.5, 29.0], "elements": "O O O O Si O O Si O O O Si O O Si O O Si O O O O O O O O O O Si O Si O Si O O Si O Si O O O O Si O Si O O Si O O Si Si Si O O Si O O O O O Si Si O Si Si O Si Si Si O O O O O O O O O O O Hf Hf O Hf Hf O O O O O O O O O O O O O Hf O Hf O Hf O O O Hf O O O O Hf O O O O O Hf O Hf O Hf Hf Hf Hf Hf Hf Hf Hf O O O Hf Hf O O Hf O O O Hf O Hf O O Ga O Sc Ga Sc Ga Ga O O O O O O Sc O Sc O O", "tags": "10111101010011110011001101001001100010001001010101010111000000010100100111211111222121211122212122222212121112221111221211211111212212222222111211111111111111111111", "positions_angstrom": [[1.08, 1.514, 10.339], [8.316, 8.392, 5.6], [1.804, 3.144, 19.017], [9.997, 10.236, 11.715], [0.568, 0.981, 11.839], [5.96, 2.057, 12.802], [6.318, 6.711, 5.422], [4.704, 2.955, 13.327], [1.421, 1.264, 5.676], [5.766, 0.544, 10.767], [6.534, 1.057, 6.101], [5.37, 5.598, 6.114], [3.859, 9.82, 10.23], [4.267, 4.946, 9.669], [8.419, 10.152, 11.334], [10.324, 2.307, 12.36], [9.181, 1.003, 5.742], [1.27, 0.757, 8.973], [8.078, 1.216, 11.022], [7.961, 3.438, 12.177], [0.269, 9.429, 5.876], [5.67, 9.144, 5.908], [8.301, 6.763, 12.774], [3.18, 7.443, 9.207], [2.613, 5.385, 7.717], [6.221, 3.202, 10.363], [7.86, 4.992, 8.278], [8.038, 2.604, 7.458], [4.636, 3.496, 10.321], [3.978, 0.631, 5.877], [2.709, 4.539, 6.332], [9.235, 6.192, 10.261], [2.62, 8.751, 10.026], [3.137, 3.019, 6.63], [5.168, 0.045, 8.174], [8.206, 8.943, 8.501], [1.435, 9.618, 9.364], [0.126, 0.5, 6.259], [1.202, 4.577, 5.74], [2.591, 0.856, 8.046], [1.787, 0.588, 12.75], [9.595, 8.329, 7.922], [6.825, 8.054, 6.183], [7.368, 9.571, 12.42], [2.78, 1.459, 6.545], [4.027, 2.136, 9.655], [8.992, 4.563, 5.938], [9.562, 6.317, 11.893], [10.44, 6.802, 5.948], [5.713, 6.795, 14.118], [10.389, 5.257, 6.421], [1.745, 7.669, 12.852], [3.793, 6.082, 8.557], [0.292, 7.282, 12.282], [9.517, 3.637, 10.054], [6.975, 2.304, 11.529], [3.939, 5.173, 5.445], [8.042, 10.459, 7.935], [7.034, 8.044, 7.812], [0.086, 0.824, 7.872], [4.993, 6.322, 7.514], [9.786, 8.22, 6.307], [7.77, 4.099, 6.928], [8.211, 9.102, 10.088], [9.235, 4.966, 9.147], [4.669, 0.614, 9.599], [6.305, 4.276, 6.27], [5.329, 0.082, 6.551], [9.5, 3.517, 11.706], [7.97, 1.132, 6.823], [10.423, 5.112, 8.055], [2.388, 8.41, 11.56], [9.823, 10.458, 19.931], [9.696, 5.138, 17.926], [5.758, 7.046, 23.524], [7.101, 3.51, 19.108], [2.244, 5.292, 17.863], [4.598, 3.509, 19.838], [4.416, 10.452, 15.983], [1.815, 0.004, 16.131], [8.521, 1.794, 21.762], [1.801, 8.791, 23.15], [4.387, 0.043, 22.051], [1.652, 8.584, 14.186], [9.635, 3.544, 22.051], [3.539, 3.689, 18.088], [5.799, 5.289, 21.568], [1.688, 8.099, 17.516], [7.283, 6.126, 16.203], [7.232, 8.802, 18.083], [8.2, 7.04, 23.576], [2.948, 0.042, 23.575], [3.272, 5.293, 21.763], [9.971, 3.581, 20.0], [0.507, 7.044, 23.522], [4.01, 1.597, 18.011], [5.758, 3.542, 23.526], [0.55, 8.79, 21.565], [2.949, 3.542, 23.578], [1.8, 5.292, 23.15], [8.2, 0.042, 23.574], [7.053, 8.791, 23.152], [4.799, 5.411, 17.932], [1.801, 1.79, 23.15], [7.43, 6.484, 19.171], [0.549, 5.293, 21.564], [9.97, 7.058, 19.728], [0.716, 8.692, 19.334], [4.784, 7.08, 19.87], [3.272, 1.794, 21.762], [8.523, 8.792, 21.761], [8.52, 5.293, 21.76], [6.06, 5.276, 19.52], [5.243, 7.432, 11.454], [4.417, 9.409, 13.606], [6.875, 8.972, 15.217], [8.199, 3.544, 23.578], [5.799, 1.784, 21.568], [3.389, 7.067, 18.131], [0.548, 1.783, 21.566], [4.641, 6.002, 12.683], [4.664, 0.101, 20.019], [7.051, 1.79, 23.152], [5.764, 8.938, 19.454], [7.791, 7.357, 14.636], [0.716, 5.355, 19.333], [0.547, 1.674, 19.46], [5.452, 9.32, 11.944], [4.386, 3.543, 22.054], [5.779, 1.682, 19.4], [2.949, 7.042, 23.576], [5.8, 8.79, 21.568], [9.476, 7.63, 15.672], [9.637, 0.043, 22.049], [7.052, 5.292, 23.152], [3.272, 8.792, 21.761], [0.508, 3.544, 23.52], [4.387, 7.044, 22.052], [5.759, 0.043, 23.524], [0.508, 0.042, 23.522], [5.111, 4.382, 14.014], [8.367, 10.494, 18.306], [3.784, 2.011, 14.203], [9.637, 7.043, 22.049], [4.129, 8.999, 18.23], [4.138, 3.744, 11.889], [8.828, 3.596, 18.499], [4.299, 7.276, 16.206], [0.652, 8.768, 15.99], [5.086, 8.745, 15.32], [5.431, 5.517, 15.831], [5.179, 1.583, 16.415], [3.051, 10.432, 17.579], [7.143, 0.18, 19.846], [6.663, 1.191, 17.539], [9.827, 9.08, 17.797], [4.864, 3.412, 16.478], [9.475, 1.85, 18.091], [1.74, 0.075, 18.983], [8.627, 7.098, 17.71], [10.129, 4.856, 12.326], [2.839, 0.148, 14.329], [1.991, 7.04, 19.731], [2.801, 6.435, 13.101]]}, "structure_after_r2SCAN": {"cell_angstrom": [10.5, 10.5, 29.0], "elements": "O O O O Si O O Si O O O Si O O Si O O Si O O O O O O O O O O Si O Si O Si O O Si O Si O O O O Si O Si O O Si O O Si Si Si O O Si O O O O O Si Si O Si Si O Si Si Si O O O O O O O O O O O Hf Hf O Hf Hf O O O O O O O O O O O O O Hf O Hf O Hf O O O Hf O O O O Hf O O O O O Hf O Hf O Hf Hf Hf Hf Hf Hf Hf Hf O O O Hf Hf O O Hf O O O Hf O Hf O O Ga O Sc Ga Sc Ga Ga O O O O O O Sc O Sc O O", "tags": "10111101010011110011001101001001100010001001010101010111000000010100100111211111222121211122212122222212121112221111221211211111212212222222111211111111111111111111", "positions_angstrom": [[1.062, 1.587, 10.289], [8.316, 8.392, 5.6], [1.643, 3.356, 18.876], [10.019, 10.319, 11.71], [0.597, 1.06, 11.796], [5.998, 2.122, 12.794], [6.318, 6.711, 5.422], [4.73, 3.014, 13.29], [1.421, 1.264, 5.676], [5.777, 0.496, 10.749], [6.534, 1.057, 6.101], [5.37, 5.598, 6.114], [3.821, 9.836, 10.205], [4.254, 4.954, 9.689], [8.438, 10.197, 11.337], [10.366, 2.371, 12.372], [9.181, 1.003, 5.742], [1.27, 0.757, 8.973], [8.064, 1.266, 11.057], [8.02, 3.524, 12.217], [0.269, 9.429, 5.876], [5.67, 9.144, 5.908], [8.236, 6.739, 12.677], [3.163, 7.456, 9.161], [2.613, 5.385, 7.717], [6.23, 3.267, 10.408], [7.86, 4.992, 8.278], [8.038, 2.604, 7.458], [4.632, 3.492, 10.32], [3.978, 0.631, 5.877], [2.709, 4.539, 6.332], [9.249, 6.215, 10.222], [2.605, 8.757, 9.992], [3.137, 3.019, 6.63], [5.168, 0.045, 8.174], [8.206, 8.943, 8.501], [1.404, 9.632, 9.364], [0.126, 0.5, 6.259], [1.202, 4.577, 5.74], [2.591, 0.856, 8.046], [1.882, 0.7, 12.623], [9.595, 8.329, 7.922], [6.825, 8.054, 6.183], [7.414, 9.557, 12.421], [2.78, 1.459, 6.545], [4.076, 2.136, 9.618], [8.992, 4.563, 5.938], [9.545, 6.365, 11.85], [10.44, 6.802, 5.948], [5.629, 6.9, 13.972], [10.389, 5.257, 6.421], [1.698, 7.717, 12.818], [3.793, 6.082, 8.557], [0.218, 7.382, 12.276], [9.509, 3.648, 10.065], [7.033, 2.411, 11.565], [3.939, 5.173, 5.445], [8.042, 10.459, 7.935], [7.034, 8.044, 7.812], [0.086, 0.824, 7.872], [4.993, 6.322, 7.514], [9.786, 8.22, 6.307], [7.77, 4.099, 6.928], [8.238, 9.148, 10.086], [9.235, 4.966, 9.147], [4.677, 0.6, 9.596], [6.305, 4.276, 6.27], [5.329, 0.082, 6.551], [9.554, 3.583, 11.715], [7.97, 1.132, 6.823], [10.423, 5.112, 8.055], [2.36, 8.392, 11.508], [9.656, 10.658, 19.715], [9.555, 5.326, 17.724], [5.611, 7.245, 23.309], [6.95, 3.695, 18.887], [2.074, 5.482, 17.669], [4.444, 3.685, 19.633], [4.292, 10.527, 15.88], [1.679, 0.173, 15.965], [8.374, 1.993, 21.546], [1.654, 8.99, 22.935], [4.24, 0.241, 21.836], [1.621, 8.707, 14.097], [9.488, 3.743, 21.836], [3.366, 3.882, 17.9], [5.652, 5.488, 21.353], [1.515, 8.261, 17.343], [7.176, 6.264, 16.074], [7.088, 8.983, 17.913], [8.053, 7.239, 23.361], [2.802, 0.241, 23.36], [3.125, 5.492, 21.547], [9.789, 3.771, 19.785], [0.361, 7.243, 23.307], [3.806, 1.794, 17.755], [5.611, 3.741, 23.31], [0.404, 8.989, 21.35], [2.802, 3.741, 23.363], [1.653, 5.491, 22.935], [8.053, 0.24, 23.359], [6.906, 8.99, 22.936], [4.621, 5.594, 17.779], [1.654, 1.989, 22.935], [7.28, 6.65, 18.979], [0.402, 5.492, 21.349], [9.802, 7.271, 19.491], [0.557, 8.897, 19.133], [4.642, 7.271, 19.677], [3.125, 1.992, 21.546], [8.376, 8.99, 21.546], [8.373, 5.492, 21.545], [5.91, 5.456, 19.326], [5.198, 7.449, 11.334], [4.387, 9.483, 13.494], [6.808, 9.082, 15.097], [8.052, 3.742, 23.363], [5.652, 1.983, 21.353], [3.234, 7.239, 17.967], [0.401, 1.982, 21.351], [4.564, 6.068, 12.583], [4.51, 0.315, 19.793], [6.904, 1.989, 22.937], [5.606, 9.139, 19.258], [7.701, 7.456, 14.498], [0.567, 5.542, 19.126], [0.383, 1.87, 19.247], [5.486, 9.31, 11.899], [4.239, 3.742, 21.839], [5.622, 1.881, 19.156], [2.802, 7.24, 23.36], [5.653, 8.989, 21.353], [9.375, 7.732, 15.517], [9.49, 0.242, 21.834], [6.905, 5.491, 22.937], [3.125, 8.991, 21.546], [0.362, 3.743, 23.305], [4.24, 7.243, 21.836], [5.612, 0.242, 23.309], [0.361, 0.241, 23.307], [5.121, 4.472, 13.886], [8.19, 10.702, 18.068], [3.918, 2.057, 14.285], [9.49, 7.242, 21.834], [3.942, 9.167, 18.08], [4.056, 3.663, 11.862], [8.675, 3.789, 18.266], [4.204, 7.428, 16.069], [0.483, 8.951, 15.848], [5.026, 8.888, 15.252], [5.325, 5.649, 15.721], [4.954, 1.773, 16.137], [2.903, 10.611, 17.423], [6.99, 0.407, 19.616], [6.466, 1.371, 17.291], [9.686, 9.32, 17.558], [4.751, 3.631, 16.352], [9.321, 2.05, 17.859], [1.578, 0.27, 18.795], [8.497, 7.284, 17.55], [10.193, 4.933, 12.283], [2.788, 0.15, 14.25], [1.829, 7.233, 19.557], [2.729, 6.465, 13.092]]}, "run_times": ["melt and quench of 2 cells with the learned potential PET-MAD, 64 runs (164 atoms): 2,582 to 6,351 s each on 4 vCPUs (AMD EPYC, Intel Xeon).", "r²SCAN relaxation, 127 runs (164 atoms): 113 to 1,102 s each on 16 vCPUs (AMD EPYC, Intel Xeon).", "HSE06 single point, 4 runs (164 atoms): 692 to 893 s each on 16 vCPUs (AMD EPYC, Intel Xeon)."]}